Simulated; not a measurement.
{"material": "Pd₃Sn on GaSb(110)", "family": "metallic compounds on III–V and II–VI semiconductors", "design": {"semiconductor": "GaSb", "face": "(110)", "contact": "Pd3Sn"}, "name": "Pd₃Sn on GaSb(110)", "semiconductor": "GaSb", "semiconductor_face": "(110)", "contact": "Pd3Sn", "contact_structure": "relaxed from COD 9004160", "contact_space_group": "Pm-3m", "spin": "none, so any magnetic order is left out", "terminating_element": null, "segregated_element": null, "method": "Periodic cells of alternating semiconductor and contact, each with two interfaces and its own orientation of the contact, which takes the strain. The learned potential PET-MAD chose each cell's endings and arrangement. Our DFT code then relaxed all but the semiconductor's middle in r²SCAN (PAW, 480 eV). A barrier joins r²SCAN's Fermi level to the bulk's HSE06 band edges through the electrostatic potential in that middle, with spin–orbit coupling in the valence edge. It and the interface energy are means of the cell's two interfaces. The interface energy is against the bulk semiconductor and the strained contact, whose strain energy is the learned potential's, at the chemical potentials given, which are in the middle of any range that is left free, and against the pure element for any added atoms. That with no reservoir has each cell at the potentials that favour it least, of those that the two crystals allow. A relaxation has settled once its forces are under 0.12 eV/Å and the next step promises under 0.03 eV, or once they are under 0.35 eV/Å and two steps have gained under 0.03 eV.", "check_against_measurements": {"summary": "This method failed its comparison with measurements on such contacts. Against 47 published barriers of cleanly laid contacts on III–V crystals, nearly all pure metals and two on an antimony-covered face, it was 0.30 eV off (root mean square), and 0.19 eV too low on average. The difference between two contacts on one crystal was 0.22 eV off, which is worse than the 0.17 eV of predicting none, though the difference between two semiconductors under one metal did beat that. These compounds, the ordered alloys and interface energies are unchecked. So these values are this method's, and aren't known to be a real contact's.", "properties": {}}, "notes": ["every interface is clean and at 0 K; the search lets the outer 3 to 4 Å of each crystal mix, which for a reactive metal can take up most or all of the contact, as that may be only 11 Å thick", "the search is short and can miss the lowest arrangement, and the barriers have no image lowering or band bending", "the k-mesh is shifted to leave out the zone's centre, so states at a band's very edge aren't sampled; a negative barrier means that the Fermi level lies in the band, and its size is rough", "VASP supplied the band edges' small steps from the k-mesh to the true extrema, and the spin–orbit shift"], "caution": "Some of these results are doubtful; see the notes after them.", "electron_barrier_eV": 0.43, "hole_barrier_eV": 0.1, "hse06_band_gap_eV": 0.54, "interface_energy_J_per_m2": 0.17, "interface_energy_with_no_reservoir_J_per_m2": 0.52, "values_are": "means over the cells", "cells_without_a_result": 0, "barrier_standard_error_eV": 0.1, "barrier_standard_error_is": "from the 0.14 eV by which such a contact's cells usually scatter", "chemical_potentials_against_the_elements_eV": {"Ga": -0.23, "Sb": -0.23, "Pd": -0.36, "Sn": -1.08}, "cells": [{"contact_face": "(210)", "contact_strains_percent": [2.1, -3.1], "area_angstrom2": 106.4, "formula": "Ga49Pd69Sb47Sn20", "electron_barrier_eV": 0.41, "hole_barrier_eV": 0.13, "interface_energy_J_per_m2": 0.38, "rough_electron_barriers_at_the_semiconductors_upper_and_lower_faces_from_the_field_in_its_middle_eV": [0.46, 0.35], "k_mesh": [4, 2, 1], "largest_force_eV_per_angstrom": 0.103, "relaxation_settled": true, "thickest_mixed_layer_angstrom": 2.4, "contact_atoms": 89, "contact_atoms_over_3.6_angstrom_from_the_semiconductors": 42, "structure_from_the_learned_potential": {"lattice_angstrom": [[8.672, 0.0, 0.0], [0.0, 12.264, 0.0], [0.799, 1.89, 38.26]], "species": ["Sn", "Sn", "Sn", "Pd", "Pd", "Pd", "Pd", "Pd", "Pd", "Pd", "Pd", "Pd", "Sn", "Ga", "Sn", "Pd", "Pd", "Ga", "Ga", "Ga", "Pd", "Pd", "Pd", "Ga", "Sb", "Pd", "Pd", "Pd", "Sb", "Pd", "Sb", "Ga", "Ga", "Ga", "Sb", "Sb", "Ga", "Sb", "Sb", "Sb", "Sb", "Ga", "Sb", "Sb", "Ga", "Ga", "Ga", "Sb", "Sb", "Sb", "Sb", "Ga", "Ga", "Ga", "Ga", "Sb", "Sb", "Sb", "Sb", "Ga", "Ga", "Ga", "Ga", "Sb", "Sb", "Sb", "Sb", "Ga", "Ga", "Ga", "Ga", "Sb", "Sb", "Sb", "Sb", "Ga", "Ga", "Ga", "Ga", "Sb", "Sb", "Sb", "Sb", "Ga", "Ga", "Ga", "Ga", "Sb", "Sb", "Sb", "Sb", "Ga", "Ga", "Ga", "Ga", "Sb", "Ga", "Ga", "Sb", "Ga", "Ga", "Sb", "Sb", "Ga", "Sb", "Sb", "Sb", "Ga", "Sb", "Ga", "Ga", "Sb", "Ga", "Pd", "Pd", "Pd", "Sb", "Pd", "Pd", "Pd", "Pd", "Sb", "Pd", "Ga", "Pd", "Sb", "Ga", "Ga", "Sn", "Sn", "Sn", "Pd", "Pd", "Pd", "Pd", "Pd", "Pd", "Pd", "Pd", "Pd", "Sn", "Sn", "Sn", "Pd", "Pd", "Pd", "Pd", "Pd", "Pd", "Pd", "Sn", "Pd", "Sn", "Pd", "Sn", "Pd", "Pd", "Pd", "Pd", "Pd", "Pd", "Pd", "Sn", "Pd", "Sn", "Pd", "Sn", "Pd", "Pd", "Pd", "Pd", "Pd", "Pd", "Pd", "Sn", "Pd", "Sn", "Pd", "Sn", "Pd", "Pd", "Pd", "Pd", "Pd", "Pd"], "cartesian_positions_angstrom": [[7.402, 11.243, -15.28], [7.362, 7.099, -15.256], [7.394, 3.03, -15.205], [3.099, 5.058, -15.288], [3.146, 0.95, -15.2], [2.996, 9.188, -15.285], [1.317, 7.084, -14.39], [1.347, 11.256, -14.358], [1.431, 3.0, -14.28], [5.795, 9.236, -14.334], [5.671, 5.083, -14.306], [5.587, 0.504, -13.902], [4.013, 7.334, -13.653], [3.948, 10.905, -13.594], [4.126, 2.892, -13.585], [8.26, 1.056, -13.47], [8.322, 5.103, -13.305], [0.793, 9.184, -13.218], [2.148, 5.037, -12.968], [1.97, 0.834, -12.814], [7.489, 10.633, -12.545], [7.398, 7.818, -12.407], [6.515, 3.047, -12.302], [0.346, 2.992, -11.916], [5.953, 5.629, -11.707], [2.245, 10.76, -11.637], [4.704, 9.087, -11.644], [4.018, 1.124, -11.529], [6.718, 0.585, -11.271], [3.401, 6.385, -11.26], [0.648, 6.576, -11.114], [6.766, 9.001, -10.248], [2.574, 8.636, -10.28], [2.276, 2.432, -10.163], [4.4, 11.184, -10.033], [0.143, 10.747, -9.985], [6.406, 3.218, -9.73], [4.002, 4.465, -9.522], [0.143, 4.411, -9.29], [6.499, 7.748, -7.733], [2.218, 7.808, -7.658], [8.664, 12.2, -7.655], [2.129, 1.497, -7.627], [6.506, 1.522, -7.603], [4.311, 12.272, -7.556], [4.318, 6.2, -7.527], [0.036, 6.304, -7.436], [0.0, 10.731, -5.42], [0.0, 4.599, -5.42], [4.336, 10.731, -5.42], [4.336, 4.599, -5.42], [2.168, 3.066, -5.42], [2.168, 9.198, -5.42], [6.504, 3.066, -5.42], [6.504, 9.198, -5.42], [2.168, 1.533, -3.252], [2.168, 7.665, -3.252], [6.504, 1.533, -3.252], [6.504, 7.665, -3.252], [4.336, 6.132, -3.252], [4.336, 0.0, -3.252], [0.0, 6.132, -3.252], [0.0, 0.0, -3.252], [4.336, 4.599, -1.084], [4.336, 10.731, -1.084], [0.0, 4.599, -1.084], [0.0, 10.731, -1.084], [6.504, 9.198, -1.084], [6.504, 3.066, -1.084], [2.168, 9.198, -1.084], [2.168, 3.066, -1.084], [6.504, 7.665, 1.084], [6.504, 1.533, 1.084], [2.168, 7.665, 1.084], [2.168, 1.533, 1.084], [0.0, 0.0, 1.084], [0.0, 6.132, 1.084], [4.336, 0.0, 1.084], [4.336, 6.132, 1.084], [0.0, 10.731, 3.252], [0.0, 4.599, 3.252], [4.336, 10.731, 3.252], [4.336, 4.599, 3.252], [2.168, 3.066, 3.252], [2.168, 9.198, 3.252], [6.504, 3.066, 3.252], [6.504, 9.198, 3.252], [2.168, 1.533, 5.42], [2.168, 7.665, 5.42], [6.504, 1.533, 5.42], [6.504, 7.665, 5.42], [4.336, 6.132, 5.42], [4.336, 0.0, 5.42], [0.0, 6.132, 5.42], [0.0, 0.0, 5.42], [0.05, 4.478, 7.463], [2.2, 9.392, 7.465], [6.443, 9.261, 7.536], [4.315, 4.551, 7.624], [6.508, 3.033, 7.645], [2.221, 2.959, 7.643], [8.615, 10.769, 7.643], [4.372, 10.891, 7.7], [8.654, 6.285, 9.332], [6.343, 7.532, 9.556], [2.168, 7.852, 9.587], [2.177, 1.219, 9.713], [4.069, 5.946, 9.899], [6.69, 1.778, 10.033], [8.568, 12.014, 10.064], [4.621, 0.053, 10.125], [0.604, 4.73, 11.398], [0.439, 8.892, 11.452], [0.463, 2.015, 11.622], [6.75, 8.299, 12.028], [2.924, 8.76, 12.096], [5.112, 10.469, 12.104], [6.931, 3.527, 12.18], [3.128, 5.113, 12.178], [7.98, 10.994, 12.271], [3.043, 1.08, 12.222], [5.647, 5.88, 12.35], [5.722, 0.797, 12.781], [4.549, 3.05, 12.798], [0.879, 6.917, 13.078], [1.895, 11.061, 13.175], [1.94, 2.927, 13.538], [3.302, 6.994, 13.969], [8.054, 0.981, 13.973], [8.009, 4.959, 14.229], [8.006, 8.875, 14.267], [6.155, 10.955, 14.616], [5.999, 6.976, 14.776], [6.157, 2.87, 14.85], [2.059, 8.999, 14.851], [2.068, 4.973, 14.899], [2.049, 0.813, 14.916], [0.2, 11.057, 15.562], [0.272, 2.897, 15.719], [0.221, 6.951, 15.909], [4.629, 0.76, 15.607], [4.591, 9.125, 15.85], [4.619, 4.856, 15.888], [2.809, 11.04, 16.699], [7.25, 0.827, 16.618], [2.923, 2.854, 16.633], [7.202, 4.883, 16.781], [2.936, 6.987, 16.662], [7.169, 9.052, 16.76], [5.485, 11.138, 17.496], [1.148, 0.844, 17.576], [5.508, 2.798, 17.59], [1.188, 4.896, 17.607], [5.513, 6.966, 17.573], [1.157, 9.012, 17.582], [8.134, 11.078, 18.445], [3.744, 0.824, 18.463], [8.104, 2.845, 18.537], [3.792, 4.91, 18.507], [8.097, 6.97, 18.56], [3.784, 9.022, 18.487], [2.043, 11.044, 19.435], [6.392, 0.824, 19.399], [2.065, 2.881, 19.374], [6.399, 4.898, 19.417], [2.058, 6.959, 19.391], [6.396, 9.023, 19.404], [4.677, 11.06, 20.236], [0.337, 0.838, 20.31], [4.7, 2.85, 20.289], [0.324, 4.904, 20.312], [4.687, 6.974, 20.257], [0.338, 9.01, 20.319], [7.278, 11.06, 21.162], [2.946, 0.83, 21.167], [7.296, 2.872, 21.354], [2.97, 4.911, 21.196], [7.284, 6.963, 21.241], [2.934, 8.999, 21.189], [1.148, 11.065, 22.185], [5.54, 0.802, 22.108], [1.306, 2.902, 22.088], [5.588, 4.908, 22.07], [1.228, 6.911, 22.116], [5.567, 9.032, 22.052]]}, "structure_relaxed_in_r2scan": {"lattice_angstrom": [[8.672, 0.0, 0.0], [0.0, 12.264, 0.0], [0.783, 1.891, 38.256]], "species": ["Sn", "Sn", "Sn", "Pd", "Pd", "Pd", "Pd", "Pd", "Pd", "Pd", "Pd", "Pd", "Sn", "Ga", "Sn", "Pd", "Pd", "Ga", "Ga", "Ga", "Pd", "Pd", "Pd", "Ga", "Sb", "Pd", "Pd", "Pd", "Sb", "Pd", "Sb", "Ga", "Ga", "Ga", "Sb", "Sb", "Ga", "Sb", "Sb", "Sb", "Sb", "Ga", "Sb", "Sb", "Ga", "Ga", "Ga", "Sb", "Sb", "Sb", "Sb", "Ga", "Ga", "Ga", "Ga", "Sb", "Sb", "Sb", "Sb", "Ga", "Ga", "Ga", "Ga", "Sb", "Sb", "Sb", "Sb", "Ga", "Ga", "Ga", "Ga", "Sb", "Sb", "Sb", "Sb", "Ga", "Ga", "Ga", "Ga", "Sb", "Sb", "Sb", "Sb", "Ga", "Ga", "Ga", "Ga", "Sb", "Sb", "Sb", "Sb", "Ga", "Ga", "Ga", "Ga", "Sb", "Ga", "Ga", "Sb", "Ga", "Ga", "Sb", "Sb", "Ga", "Sb", "Sb", "Sb", "Ga", "Sb", "Ga", "Ga", "Sb", "Ga", "Pd", "Pd", "Pd", "Sb", "Pd", "Pd", "Pd", "Pd", "Sb", "Pd", "Ga", "Pd", "Sb", "Ga", "Ga", "Sn", "Sn", "Sn", "Pd", "Pd", "Pd", "Pd", "Pd", "Pd", "Pd", "Pd", "Pd", "Sn", "Sn", "Sn", "Pd", "Pd", "Pd", "Pd", "Pd", "Pd", "Pd", "Sn", "Pd", "Sn", "Pd", "Sn", "Pd", "Pd", "Pd", "Pd", "Pd", "Pd", "Pd", "Sn", "Pd", "Sn", "Pd", "Sn", "Pd", "Pd", "Pd", "Pd", "Pd", "Pd", "Pd", "Sn", "Pd", "Sn", "Pd", "Sn", "Pd", "Pd", "Pd", "Pd", "Pd", "Pd"], "cartesian_positions_angstrom": [[7.413, 11.218, -15.308], [7.356, 7.085, -15.274], [7.398, 3.036, -15.231], [3.095, 5.062, -15.302], [3.15, 0.94, -15.185], [3.01, 9.175, -15.283], [1.269, 7.097, -14.368], [1.357, 11.249, -14.344], [1.433, 3.008, -14.274], [5.766, 9.21, -14.339], [5.648, 5.045, -14.258], [5.608, 0.5, -13.935], [4.012, 7.293, -13.667], [3.949, 10.893, -13.574], [4.133, 2.866, -13.573], [8.261, 1.069, -13.5], [8.28, 5.053, -13.3], [0.832, 9.198, -13.174], [2.096, 5.072, -13.02], [1.965, 0.827, -12.815], [7.471, 10.649, -12.619], [7.466, 7.822, -12.429], [6.521, 3.014, -12.234], [0.364, 2.985, -11.909], [5.993, 5.677, -11.671], [2.254, 10.743, -11.595], [4.719, 9.043, -11.662], [4.033, 1.052, -11.546], [6.73, 0.555, -11.254], [3.414, 6.338, -11.259], [0.679, 6.54, -11.105], [6.794, 9.011, -10.268], [2.6, 8.598, -10.299], [2.308, 2.373, -10.198], [4.469, 11.15, -10.012], [0.12, 10.814, -9.977], [6.433, 3.219, -9.663], [4.02, 4.42, -9.516], [0.16, 4.378, -9.256], [6.494, 7.769, -7.754], [2.222, 7.814, -7.67], [8.64, 12.205, -7.641], [2.104, 1.509, -7.628], [6.479, 1.516, -7.58], [4.288, 12.261, -7.557], [4.327, 6.196, -7.537], [0.024, 6.328, -7.425], [0.0, 10.731, -5.42], [0.0, 4.599, -5.42], [4.336, 10.731, -5.42], [4.336, 4.599, -5.42], [2.168, 3.066, -5.42], [2.168, 9.198, -5.42], [6.504, 3.066, -5.42], [6.504, 9.198, -5.42], [2.168, 1.533, -3.252], [2.168, 7.665, -3.252], [6.504, 1.533, -3.252], [6.504, 7.665, -3.252], [4.336, 6.132, -3.252], [4.336, 0.0, -3.252], [0.0, 6.132, -3.252], [0.0, 0.0, -3.252], [4.336, 4.599, -1.084], [4.336, 10.731, -1.084], [0.0, 4.599, -1.084], [0.0, 10.731, -1.084], [6.504, 9.198, -1.084], [6.504, 3.066, -1.084], [2.168, 9.198, -1.084], [2.168, 3.066, -1.084], [6.504, 7.665, 1.084], [6.504, 1.533, 1.084], [2.168, 7.665, 1.084], [2.168, 1.533, 1.084], [0.0, 0.0, 1.084], [0.0, 6.132, 1.084], [4.336, 0.0, 1.084], [4.336, 6.132, 1.084], [0.0, 10.731, 3.252], [0.0, 4.599, 3.252], [4.336, 10.731, 3.252], [4.336, 4.599, 3.252], [2.168, 3.066, 3.252], [2.168, 9.198, 3.252], [6.504, 3.066, 3.252], [6.504, 9.198, 3.252], [2.168, 1.533, 5.42], [2.168, 7.665, 5.42], [6.504, 1.533, 5.42], [6.504, 7.665, 5.42], [4.336, 6.132, 5.42], [4.336, 0.0, 5.42], [0.0, 6.132, 5.42], [0.0, 0.0, 5.42], [0.05, 4.489, 7.455], [2.174, 9.4, 7.469], [6.417, 9.252, 7.564], [4.296, 4.547, 7.602], [6.51, 3.058, 7.612], [2.21, 2.948, 7.638], [8.58, 10.78, 7.647], [4.35, 10.909, 7.717], [8.64, 6.259, 9.364], [6.298, 7.448, 9.549], [2.12, 7.87, 9.59], [2.131, 1.183, 9.666], [4.001, 5.935, 9.873], [6.639, 1.846, 9.982], [8.504, 12.031, 10.064], [4.631, 0.099, 10.155], [0.632, 4.695, 11.41], [0.467, 8.918, 11.493], [0.367, 1.953, 11.572], [6.723, 8.337, 11.988], [2.962, 8.781, 12.069], [5.147, 10.527, 12.111], [6.884, 3.522, 12.143], [3.172, 5.105, 12.143], [7.96, 10.996, 12.282], [3.033, 1.102, 12.153], [5.661, 5.933, 12.398], [5.675, 0.795, 12.956], [4.546, 3.044, 12.852], [0.907, 6.914, 13.098], [1.944, 11.062, 13.212], [1.906, 2.897, 13.494], [3.32, 6.986, 13.944], [8.079, 0.924, 13.993], [8.037, 4.936, 14.195], [8.052, 8.868, 14.244], [6.229, 10.926, 14.679], [6.125, 6.96, 14.855], [6.208, 2.878, 14.886], [2.107, 8.981, 14.859], [2.109, 4.937, 14.868], [2.073, 0.831, 14.928], [0.253, 11.041, 15.596], [0.276, 2.883, 15.737], [0.268, 6.938, 15.934], [4.654, 0.75, 15.657], [4.62, 9.093, 15.867], [4.636, 4.847, 15.906], [2.846, 11.038, 16.699], [7.268, 0.814, 16.644], [2.923, 2.855, 16.654], [7.218, 4.893, 16.768], [2.963, 6.949, 16.658], [7.204, 9.034, 16.748], [5.5, 11.112, 17.503], [1.167, 0.831, 17.585], [5.506, 2.802, 17.588], [1.204, 4.884, 17.613], [5.524, 6.97, 17.598], [1.168, 9.006, 17.586], [8.14, 11.064, 18.454], [3.758, 0.821, 18.447], [8.1, 2.851, 18.541], [3.799, 4.91, 18.518], [8.098, 6.963, 18.59], [3.769, 9.011, 18.488], [2.052, 11.05, 19.434], [6.394, 0.819, 19.399], [2.069, 2.873, 19.377], [6.405, 4.895, 19.4], [2.056, 6.952, 19.388], [6.406, 9.024, 19.392], [4.696, 11.06, 20.223], [0.329, 0.844, 20.303], [4.705, 2.85, 20.291], [0.318, 4.902, 20.324], [4.686, 6.97, 20.257], [0.348, 9.001, 20.319], [7.287, 11.055, 21.182], [2.944, 0.814, 21.151], [7.301, 2.86, 21.361], [2.969, 4.911, 21.19], [7.274, 6.965, 21.264], [2.933, 8.995, 21.2], [1.165, 11.061, 22.159], [5.524, 0.799, 22.122], [1.319, 2.893, 22.078], [5.588, 4.905, 22.067], [1.225, 6.91, 22.109], [5.561, 9.026, 22.037]]}}, {"contact_face": "(110)", "contact_strains_percent": [-6.2, -6.2], "area_angstrom2": 79.8, "formula": "Ga39Pd59Sb38Sn16", "electron_barrier_eV": 0.46, "hole_barrier_eV": 0.07, "interface_energy_J_per_m2": -0.04, "rough_electron_barriers_at_the_semiconductors_upper_and_lower_faces_from_the_field_in_its_middle_eV": [0.38, 0.54], "k_mesh": [4, 4, 1], "largest_force_eV_per_angstrom": 0.048, "relaxation_settled": true, "thickest_mixed_layer_angstrom": 3.5, "contact_atoms": 75, "contact_atoms_over_3.6_angstrom_from_the_semiconductors": 35, "structure_from_the_learned_potential": {"lattice_angstrom": [[4.336, 6.132, 0.0], [-8.672, 6.132, 0.0], [6.182, 0.201, 41.758]], "species": ["Pd", "Pd", "Pd", "Pd", "Pd", "Pd", "Pd", "Pd", "Sn", "Sn", "Sn", "Sn", "Pd", "Pd", "Pd", "Pd", "Ga", "Pd", "Pd", "Pd", "Sb", "Ga", "Sb", "Pd", "Pd", "Pd", "Pd", "Pd", "Ga", "Ga", "Ga", "Pd", "Sb", "Ga", "Sb", "Sb", "Sb", "Sb", "Ga", "Ga", "Ga", "Sb", "Ga", "Sb", "Ga", "Ga", "Sb", "Sb", "Sb", "Sb", "Sb", "Ga", "Ga", "Ga", "Sb", "Sb", "Sb", "Ga", "Ga", "Ga", "Sb", "Sb", "Sb", "Ga", "Ga", "Ga", "Sb", "Sb", "Sb", "Ga", "Ga", "Ga", "Sb", "Sb", "Sb", "Ga", "Ga", "Ga", "Sb", "Sb", "Sb", "Ga", "Ga", "Ga", "Ga", "Sb", "Ga", "Sb", "Sb", "Ga", "Ga", "Sb", "Sb", "Sb", "Ga", "Ga", "Pd", "Pd", "Pd", "Pd", "Sb", "Pd", "Pd", "Pd", "Ga", "Ga", "Sb", "Ga", "Pd", "Pd", "Pd", "Pd", "Pd", "Sb", "Pd", "Sn", "Pd", "Pd", "Pd", "Sn", "Pd", "Pd", "Sn", "Sn", "Pd", "Pd", "Pd", "Pd", "Sn", "Sn", "Sn", "Sn", "Pd", "Pd", "Pd", "Pd", "Pd", "Pd", "Pd", "Pd", "Pd", "Pd", "Pd", "Pd", "Sn", "Sn", "Sn", "Sn", "Pd", "Pd", "Pd", "Pd"], "cartesian_positions_angstrom": [[0.315, 6.062, -18.538], [-3.94, 9.195, -18.507], [-1.892, 7.581, -18.521], [0.436, 1.572, -18.284], [2.508, 4.599, -18.484], [-1.635, 3.214, -18.313], [-6.034, 6.062, -18.25], [-3.721, 4.864, -17.95], [0.258, 8.41, -17.172], [-4.012, 11.456, -17.071], [-5.966, 8.452, -16.977], [-1.532, 5.65, -16.599], [0.507, 3.881, -16.609], [2.487, 6.908, -16.657], [-1.966, 9.797, -16.463], [-3.602, 7.373, -16.205], [-4.444, 5.11, -15.455], [-2.366, 3.361, -15.491], [-6.56, 6.412, -15.271], [-0.808, 7.59, -14.757], [-0.148, 1.979, -14.856], [-3.796, 9.393, -14.697], [1.224, 5.592, -14.679], [3.88, 5.516, -14.418], [-6.427, 9.241, -14.378], [-2.615, 5.484, -13.703], [-1.666, 10.176, -13.596], [-4.542, 7.384, -13.486], [-3.672, 3.025, -13.329], [-1.0, 3.756, -12.896], [-7.739, 5.536, -12.353], [-0.065, 6.011, -12.307], [-2.173, 7.827, -12.26], [-4.667, 5.441, -12.008], [-6.585, 7.934, -11.996], [2.194, 7.564, -11.736], [-0.031, 4.764, -9.923], [-4.267, 10.772, -9.885], [2.153, 3.23, -9.765], [-2.225, 9.088, -9.739], [-2.117, 3.072, -9.654], [-4.37, 4.487, -9.607], [-4.291, 12.25, -7.636], [-6.516, 7.733, -7.631], [0.02, 6.12, -7.621], [-4.388, 6.16, -7.56], [-2.178, 7.605, -7.566], [2.205, 7.637, -7.537], [-4.336, 4.599, -5.42], [-4.336, 10.731, -5.42], [0.0, 4.599, -5.42], [-2.168, 9.198, -5.42], [-6.504, 9.198, -5.42], [-2.168, 3.066, -5.42], [-2.168, 7.665, -3.252], [-6.504, 7.665, -3.252], [-2.168, 1.533, -3.252], [-4.336, 6.132, -3.252], [-4.336, 12.264, -3.252], [0.0, 6.132, -3.252], [-4.336, 4.599, -1.084], [-4.336, 10.731, -1.084], [0.0, 4.599, -1.084], [-2.168, 9.198, -1.084], [-6.504, 9.198, -1.084], [-2.168, 3.066, -1.084], [-2.168, 7.665, 1.084], [-6.504, 7.665, 1.084], [-2.168, 1.533, 1.084], [-4.336, 6.132, 1.084], [4.336, 6.132, 1.084], [0.0, 6.132, 1.084], [-4.336, 4.599, 3.252], [-4.336, 10.731, 3.252], [0.0, 4.599, 3.252], [-2.168, 9.198, 3.252], [-6.504, 9.198, 3.252], [-2.168, 3.066, 3.252], [-2.168, 7.665, 5.42], [-6.504, 7.665, 5.42], [-2.168, 1.533, 5.42], [-4.336, 6.132, 5.42], [4.336, 6.132, 5.42], [0.0, 6.132, 5.42], [2.126, 3.134, 7.522], [-4.296, 4.515, 7.53], [-2.209, 9.238, 7.561], [-4.351, 10.787, 7.591], [-0.036, 4.635, 7.625], [-2.089, 2.964, 7.666], [-4.42, 6.162, 9.577], [2.333, 7.53, 9.852], [-2.635, 8.111, 10.008], [-6.581, 8.319, 10.054], [-4.07, 11.638, 10.125], [0.259, 5.652, 10.09], [-0.068, 8.061, 10.783], [-6.24, 6.067, 11.279], [-4.592, 9.554, 11.358], [1.067, 3.925, 11.67], [-3.979, 4.426, 11.678], [-0.119, 1.304, 11.73], [-1.589, 5.897, 11.825], [-1.928, 9.305, 12.46], [-4.088, 7.453, 12.654], [-1.093, 3.532, 12.736], [2.877, 5.101, 13.124], [0.026, 7.668, 13.238], [-5.382, 5.674, 13.845], [0.309, 5.308, 14.039], [-1.876, 1.497, 13.982], [-2.991, 4.206, 14.166], [-4.107, 9.423, 14.219], [-7.574, 7.251, 14.188], [-2.25, 7.077, 14.311], [-1.664, 9.601, 15.237], [2.086, 3.271, 15.368], [3.681, 5.63, 15.609], [0.32, 7.828, 15.851], [-4.455, 7.214, 15.845], [-1.374, 5.492, 16.263], [-6.614, 5.732, 16.476], [-1.763, 2.968, 16.292], [1.247, 5.43, 16.737], [-4.059, 4.548, 16.854], [0.361, 1.669, 16.886], [-4.322, 9.599, 17.137], [-2.103, 7.92, 17.264], [-6.463, 8.634, 18.527], [-2.197, 5.522, 18.776], [-4.191, 11.839, 18.677], [0.07, 8.684, 18.72], [-0.118, 3.929, 18.424], [-4.447, 6.931, 18.466], [2.294, 7.272, 18.349], [-2.03, 10.316, 18.72], [-4.339, 9.304, 20.058], [0.075, 6.324, 20.043], [-6.376, 6.493, 20.345], [-2.134, 3.241, 20.305], [2.197, 4.799, 19.905], [-2.158, 7.845, 20.134], [0.107, 1.833, 20.251], [-4.26, 4.851, 20.346], [-4.238, 7.224, 21.916], [0.115, 4.128, 21.78], [-2.162, 10.127, 21.669], [2.164, 6.991, 21.705], [-6.378, 8.881, 21.887], [-2.039, 5.66, 21.79], [-4.372, 11.621, 21.602], [-0.001, 8.534, 21.784]]}, "structure_relaxed_in_r2scan": {"lattice_angstrom": [[4.336, 6.132, 0.0], [-8.672, 6.132, 0.0], [6.166, 0.234, 41.784]], "species": ["Pd", "Pd", "Pd", "Pd", "Pd", "Pd", "Pd", "Pd", "Sn", "Sn", "Sn", "Sn", "Pd", "Pd", "Pd", "Pd", "Ga", "Pd", "Pd", "Pd", "Sb", "Ga", "Sb", "Pd", "Pd", "Pd", "Pd", "Pd", "Ga", "Ga", "Ga", "Pd", "Sb", "Ga", "Sb", "Sb", "Sb", "Sb", "Ga", "Ga", "Ga", "Sb", "Ga", "Sb", "Ga", "Ga", "Sb", "Sb", "Sb", "Sb", "Sb", "Ga", "Ga", "Ga", "Sb", "Sb", "Sb", "Ga", "Ga", "Ga", "Sb", "Sb", "Sb", "Ga", "Ga", "Ga", "Sb", "Sb", "Sb", "Ga", "Ga", "Ga", "Sb", "Sb", "Sb", "Ga", "Ga", "Ga", "Sb", "Sb", "Sb", "Ga", "Ga", "Ga", "Ga", "Sb", "Ga", "Sb", "Sb", "Ga", "Ga", "Sb", "Sb", "Sb", "Ga", "Ga", "Pd", "Pd", "Pd", "Pd", "Sb", "Pd", "Pd", "Pd", "Ga", "Ga", "Sb", "Ga", "Pd", "Pd", "Pd", "Pd", "Pd", "Sb", "Pd", "Sn", "Pd", "Pd", "Pd", "Sn", "Pd", "Pd", "Sn", "Sn", "Pd", "Pd", "Pd", "Pd", "Sn", "Sn", "Sn", "Sn", "Pd", "Pd", "Pd", "Pd", "Pd", "Pd", "Pd", "Pd", "Pd", "Pd", "Pd", "Pd", "Sn", "Sn", "Sn", "Sn", "Pd", "Pd", "Pd", "Pd"], "cartesian_positions_angstrom": [[0.329, 6.035, -18.521], [-3.918, 9.174, -18.531], [-1.896, 7.54, -18.546], [0.47, 1.578, -18.233], [2.517, 4.572, -18.532], [-1.63, 3.196, -18.302], [-6.008, 6.042, -18.233], [-3.685, 4.866, -17.936], [0.231, 8.402, -17.201], [-4.008, 11.433, -17.095], [-5.929, 8.45, -16.969], [-1.509, 5.644, -16.544], [0.528, 3.88, -16.621], [2.507, 6.904, -16.68], [-1.953, 9.808, -16.46], [-3.572, 7.38, -16.233], [-4.447, 5.139, -15.44], [-2.425, 3.337, -15.508], [-6.582, 6.426, -15.266], [-0.76, 7.622, -14.742], [-0.147, 2.0, -14.844], [-3.772, 9.381, -14.697], [1.211, 5.606, -14.695], [3.862, 5.512, -14.449], [-6.415, 9.269, -14.389], [-2.581, 5.504, -13.722], [-1.684, 10.212, -13.581], [-4.535, 7.388, -13.49], [-3.695, 3.099, -13.306], [-1.055, 3.723, -12.877], [-7.785, 5.549, -12.342], [-0.073, 6.001, -12.277], [-2.156, 7.872, -12.267], [-4.668, 5.467, -11.986], [-6.603, 7.92, -11.998], [2.144, 7.569, -11.695], [-0.03, 4.727, -9.898], [-4.283, 10.766, -9.885], [2.156, 3.202, -9.767], [-2.227, 9.074, -9.742], [-2.136, 3.083, -9.617], [-4.381, 4.495, -9.589], [-4.288, 12.249, -7.637], [-6.513, 7.731, -7.621], [0.015, 6.117, -7.62], [-4.387, 6.163, -7.547], [-2.178, 7.606, -7.558], [2.199, 7.63, -7.524], [-4.336, 4.599, -5.42], [-4.336, 10.731, -5.42], [0.0, 4.599, -5.42], [-2.168, 9.198, -5.42], [-6.504, 9.198, -5.42], [-2.168, 3.066, -5.42], [-2.168, 7.665, -3.252], [-6.504, 7.665, -3.252], [-2.168, 1.533, -3.252], [-4.336, 6.132, -3.252], [-4.336, 12.264, -3.252], [0.0, 6.132, -3.252], [-4.336, 4.599, -1.084], [-4.336, 10.731, -1.084], [0.0, 4.599, -1.084], [-2.168, 9.198, -1.084], [-6.504, 9.198, -1.084], [-2.168, 3.066, -1.084], [-2.168, 7.665, 1.084], [-6.504, 7.665, 1.084], [-2.168, 1.533, 1.084], [-4.336, 6.132, 1.084], [4.336, 6.132, 1.084], [0.0, 6.132, 1.084], [-4.336, 4.599, 3.252], [-4.336, 10.731, 3.252], [0.0, 4.599, 3.252], [-2.168, 9.198, 3.252], [-6.504, 9.198, 3.252], [-2.168, 3.066, 3.252], [-2.168, 7.665, 5.42], [-6.504, 7.665, 5.42], [-2.168, 1.533, 5.42], [-4.336, 6.132, 5.42], [4.336, 6.132, 5.42], [0.0, 6.132, 5.42], [2.145, 3.109, 7.528], [-4.283, 4.501, 7.513], [-2.189, 9.212, 7.568], [-4.337, 10.769, 7.581], [-0.025, 4.628, 7.62], [-2.08, 2.952, 7.67], [-4.408, 6.121, 9.564], [2.328, 7.509, 9.834], [-2.683, 8.088, 9.981], [-6.573, 8.304, 10.039], [-4.121, 11.666, 10.086], [0.238, 5.608, 10.108], [-0.095, 8.015, 10.741], [-6.262, 6.042, 11.251], [-4.605, 9.572, 11.351], [1.092, 3.899, 11.687], [-4.016, 4.41, 11.665], [-0.149, 1.286, 11.761], [-1.63, 5.852, 11.858], [-1.953, 9.288, 12.431], [-4.06, 7.438, 12.641], [-1.039, 3.535, 12.812], [2.927, 5.108, 13.131], [0.031, 7.703, 13.209], [-5.376, 5.68, 13.847], [0.358, 5.359, 14.014], [-1.864, 1.49, 14.012], [-3.009, 4.191, 14.127], [-4.137, 9.371, 14.229], [-7.541, 7.28, 14.221], [-2.233, 7.079, 14.31], [-1.711, 9.619, 15.218], [2.054, 3.371, 15.319], [3.7, 5.637, 15.614], [0.285, 7.83, 15.773], [-4.417, 7.185, 15.863], [-1.358, 5.452, 16.248], [-6.613, 5.767, 16.47], [-1.829, 2.953, 16.321], [1.249, 5.471, 16.749], [-4.098, 4.536, 16.818], [0.354, 1.722, 16.871], [-4.339, 9.571, 17.142], [-2.08, 7.92, 17.251], [-6.479, 8.628, 18.569], [-2.228, 5.508, 18.751], [-4.168, 11.85, 18.642], [0.078, 8.708, 18.744], [-0.107, 3.951, 18.443], [-4.457, 6.934, 18.486], [2.296, 7.285, 18.391], [-2.029, 10.316, 18.708], [-4.341, 9.329, 20.048], [0.06, 6.326, 20.017], [-6.373, 6.478, 20.39], [-2.109, 3.26, 20.349], [2.222, 4.821, 19.9], [-2.174, 7.838, 20.088], [0.102, 1.819, 20.252], [-4.249, 4.862, 20.37], [-4.222, 7.26, 21.93], [0.13, 4.158, 21.765], [-2.179, 10.105, 21.67], [2.14, 6.972, 21.694], [-6.389, 8.877, 21.895], [-2.022, 5.707, 21.814], [-4.369, 11.628, 21.642], [-0.014, 8.525, 21.791]]}}], "notes_on_the_results": {"notes": ["in all of its cells the two crystals have mixed, so the interface isn't abrupt: the barrier there is that of the mixed layer found, and not of the contact's own crystal and face, and the interface energy includes the heat of that reaction, as far as this thin cell and short search let it go", "the search could add or remove atoms at the chemical potentials given, as if from a reservoir, and the interface energy includes what that gained; had the two crystals been their only source, with pure elements left over, the same cells would give 0.52 J/m², or less if those elements reacted in turn", "the calculated gap is 0.2 to 0.4 eV narrower than the measured one"]}, "run_times": ["structure search with the learned potential PET-MAD, 2 runs (152 to 185 atoms): 1,092 to 1,117 s each on 16 vCPUs (AMD EPYC).", "r²SCAN relaxation in our DFT code (185 atoms): 204 s on 60 vCPUs (Intel Xeon).", "r²SCAN single point in our DFT code (185 atoms): 1,060 s on 60 vCPUs (Intel Xeon).", "r²SCAN relaxation in our DFT code (152 atoms): 251 s on 16 vCPUs (AMD EPYC).", "r²SCAN single point in our DFT code (152 atoms): 300 s on 60 vCPUs (Intel Xeon)."]}